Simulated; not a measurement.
{"formula": "Cs3Ag2BaCl9", "space_group": "P-3m1", "property": "relaxed structure and formation energy", "method": {"name": "r²SCAN+rVV10", "program": "dft"}, "notes": ["A learned potential took the relaxation's first steps, and DFT finished it. No distortion of lower symmetry was looked for, except any that an order of spins or orbitals brings, so the crystal may be unstable against one.", "The hull is built from a list of measured and predicted phases of these elements, in the same method. Most of those were relaxed by a learned potential and then loosely by DFT, which in a few left the potential's cell as it was.", "In our tests the cohesive energies of 22 transition metals missed by 0.4 eV per atom on average, and a compound carries its elements' errors in proportion.", "The states at the Fermi level are averaged over about 0.1 eV.", "A label such as Cs1 counts that element's sites, in the structure's order.", "The formation energy is relative to bcc Cs, fcc Ag, bcc Ba and Cl₂ molecules.", "Our list of phases has no other structure of this formula, so none was compared."], "caution": "Some of these results are doubtful; see the notes after them.", "structure": {"cell": {"a": 7.482, "c": 9.538}, "sites": [["Cs", "1a", 0, 0, 0], ["Cs", "2d", "1/3", "2/3", 0.3103], ["Ag", "2d", "1/3", "2/3", 0.8556], ["Ba", "1b", 0, 0, 0.5], ["Cl", "3e", 0.5, 0, 0], ["Cl", "6i", 0.1755, 0.8245, 0.6946]], "relaxed_in": "r²SCAN+rVV10", "before_relaxation": {"source": "a calculated one from the Alexandria database", "space_group": "P-3m1", "cell": {"a": 7.642, "c": 9.778}, "sites": [["Cs", "1a", 0, 0, 0], ["Cs", "2d", "1/3", "2/3", 0.2995], ["Ag", "2d", "1/3", "2/3", 0.8531], ["Ba", "1b", 0, 0, 0.5], ["Cl", "3e", 0.5, 0, 0], ["Cl", "6i", 0.1746, 0.8254, 0.6952]]}}, "values": {"formation_energy_eV_per_atom": -1.778, "energy_above_hull_meV_per_atom": 82, "cohesive_energy_eV_per_atom": 3.29, "band_gap_eV": 0.0, "states_at_fermi_level_per_eV_per_atom": 0.32, "unenhanced_sommerfeld_coefficient_mJ_per_K2_per_mol_of_atoms": 0.76, "density_g_per_cm3": 3.85, "volume_Å3_per_atom": 30.83, "magnetic_order": "none", "dimensions_of_bonding": 3, "is_polar": false, "nearest_neighbours_Å": {"Ag–Cl": 2.56, "Ba–Cl": 2.94, "Cs–Cl": 3.66}, "neighbours": {"Cs1": "12 Cl (6 at 3.70 and 6 at 3.74 Å) [CsCl₁₂ cuboctahedron]", "Cs2": "12 Cl (3 at 3.66, 6 at 3.74 and 3 at 4.20 Å) [CsCl₁₂ cuboctahedron]", "Ag": "6 Cl at 2.56 Å [AgCl₆ octahedron, angles 88 to 94°]", "Ba": "6 Cl at 2.94 Å [BaCl₆ octahedron, angles 84 to 96°]", "Cl1": "2 Ag at 2.56 Å (180° apart) and 4 Cs (2 at 3.66 and 2 at 3.74 Å)", "Cl2": "1 Ag at 2.56 Å, 1 Ba at 2.94 Å and 4 Cs (1 at 3.70, 2 at 3.74 and 1 at 4.20 Å)"}, "lowest_mixture_of_other_formulas": [{"formula": "CsAgCl3", "space_group": "I4/mmm", "share_of_atoms": 0.667, "formation_energy_eV_per_atom": -1.413, "structure_is_from": "the Materials Project"}, {"formula": "BaCl2", "space_group": "Pnma", "share_of_atoms": 0.2, "formation_energy_eV_per_atom": -3.03, "structure_is_from": "the Materials Project"}, {"formula": "CsCl", "space_group": "Pm-3m", "share_of_atoms": 0.133, "formation_energy_eV_per_atom": -2.341, "structure_is_from": "the Materials Project"}], "energy_above_that_mixture_meV_per_atom": 82}, "notes_on_the_results": {"notes": ["Through its 6 Cl, Ag shares corners with 3 Ag (Ag–Cl–Ag 180°) and 3 Ba. Through its 6 Cl, Ba shares corners with 6 Ag. That count leaves out Cs.", "No lower state came from starting with parallel or opposed spins.", "Its Fermi level lies about 0.2 eV below a gap of about 3.9 eV, with 2 holes between them for every 15 atoms.", "By the formula's charges, there are holes on its Ag or its anions, which r²SCAN+rVV10 may spread too far. So the real crystal may have moments or a gap, as most other salts with such holes do in our calculations."], "on_the_method": {"known_error": "On compounds with a large volume per atom in our tests, it missed measured formation enthalpies by 0.06 eV per atom and volumes by 1.7% on average. Its competing phases and elements may have used any of our builds. Put on one zero, their energies agreed within 0.13 meV per atom in nine of ten, but about one magnetic run in fifty ended in another state."}}, "run_times": {"relaxation_and_ground_state": ["The learned potential PET-MAD, first guess at the structure, which DFT may not use (15 atoms): 9 s on 4 vCPUs (Intel Xeon).", "r²SCAN+rVV10 single point, 8 runs (15 atoms): from 10 s (48 k-points, light settings) to 23 s (48 k-points, spin-polarised, light settings) on 4 vCPUs (Intel Xeon), summing to 2.2 min.", "r²SCAN+rVV10 single point, 9 runs: from 10 s (15 atoms, 243 k-points) to 50 s (30 atoms, 24 k-points, spin-polarised, light settings) on 16 vCPUs (Intel Xeon), summing to 3.5 min.", "r²SCAN+rVV10 relaxation (15 atoms, 100 k-points, 4 steps): 41 s on 16 vCPUs (Intel Xeon).", "r²SCAN+rVV10 single point with band energies (15 atoms, 108 k-points, bands at 84 k-points): 29 s on 16 vCPUs (Intel Xeon).", "Together these used 85 vCPU-minutes."]}}